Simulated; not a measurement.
{"material": "amorphous Y₀.₈Ta₀.₂O₁.₇ on 4H-SiC", "family": "amorphous insulators on GaN and silicon carbide", "design": {"channel": "4H-SiC", "host": "Y", "guest": "Ta", "share": 0.2, "nitrogen": 0}, "what": "one periodic stack of amorphous Y₀.₈Ta₀.₂O₁.₇ and 4H-SiC(0001), with two interfaces", "formula": "Ta7Y27C120H24O70Si120", "method": "Quenched from the melt with the learned potential PET-MAD, and partly relaxed in r²SCAN with the channel's inner planes held. The barriers use this stack's line-up, HSE06 edges for the channel, and dielectric-dependent PBE0 edges for the vibrating glass. The channel is two mirrored halves, whose backs are capped with hydrogen and face each other across a gap.", "check_against_measurements": {"summary": "Barriers for holes were compared with 18 photoemission values from three groups, mostly of simple oxides on GaN. A change of insulator within one group's values was 0.63 eV off, against 1.03 eV for predicting no change, but among the metal oxides alone it was hardly better than predicting no change. Barriers for electrons failed the same check (1.6 eV off, no better than no change), and oxynitrides, the interface's own dipole and the other properties are unchecked.", "properties": {"barrier for holes": {"bar": "missed, with an error in a change of 0.63 eV, where 0.5 was allowed and predicting no change gives 1.03", "least_change_taken_as_resolved": "0.65 eV"}}, "failed": {"barrier for electrons": "an error in a change of 1.63 eV, against a bar of 0.50 and 1.60 for predicting no change"}}, "known_limit": "Against 12 measured cases on GaN and SiC, ten of this method's conduction edges were within about 0.8 eV, as often high as low. MgO's was about 3 eV too low, and that of an oxide of Al and Ti 1.5 eV too high. So a change in the barrier for electrons between insulators was no better than predicting none.", "caveats": ["By our own rule, a cell is partly crystallised if its cations' strongest Bragg peak is over half a perfect crystal's. Glassy ones have 0.15 to 0.4 of it, and some lie between.", "The hybrid's gaps of these glasses can miss those of real films by about 2 eV either way. Silica's is 9.9 eV against a measured 8.9 (Afanas'ev and Stesmans, 2000), and MgO's barriers on GaN are 2.3 eV for holes and 0.1 for electrons, against a measured 1.2 and 2.8 (Supardan and colleagues, 2019)."], "quench_ps": 13.8, "partly_crystallised": false, "strongest_bragg_peak_of_the_cations": 0.384, "barriers_ev": {"electrons": -0.387, "holes": 3.088}, "r2scan_gap_at_one_k_point_ev": 1.981, "largest_force_left_ev_angstrom": 0.092, "structure_from_learned_potential": {"lattice_angstrom": [[9.228, 5.328, 0.0], [-9.228, 5.328, 0.0], [0.0, 0.0, 44.731]], "sites_fractional": [["Si", 0.0054, 0.5032, 0.6136], ["Si", 0.1632, 0.8312, 0.6144], ["Si", 0.0048, 0.0025, 0.612], ["Si", 0.1677, 0.3328, 0.6127], ["Si", 0.3346, 0.6726, 0.6134], ["Si", 0.3369, 0.171, 0.6163], ["Si", 0.5005, 0.5068, 0.6152], ["Si", 0.6679, 0.8392, 0.6107], ["Si", 0.5052, 0.0064, 0.6134], ["Si", 0.6691, 0.3393, 0.6129], ["Si", 0.8313, 0.6731, 0.6124], ["Si", 0.8355, 0.1713, 0.6108], ["C", 0.168, 0.6696, 0.5986], ["C", 0.3339, 0.0021, 0.6009], ["C", 0.1722, 0.1694, 0.5988], ["C", 0.3346, 0.5031, 0.5996], ["C", 0.5011, 0.8389, 0.5985], ["C", 0.5012, 0.3389, 0.6006], ["C", 0.6644, 0.6691, 0.5985], ["C", 0.8365, 0.0044, 0.598], ["C", 0.6688, 0.1727, 0.5982], ["C", 0.836, 0.5053, 0.5997], ["C", 0.0001, 0.834, 0.5984], ["C", 0.0029, 0.3362, 0.5984], ["Si", 0.1668, 0.6672, 0.5567], ["Si", 0.333, 0.0003, 0.5576], ["Si", 0.1684, 0.1672, 0.5568], ["Si", 0.3337, 0.5004, 0.5571], ["Si", 0.4996, 0.8343, 0.5564], ["Si", 0.4995, 0.3343, 0.5574], ["Si", 0.6656, 0.6663, 0.5563], ["Si", 0.8341, 0.0008, 0.556], ["Si", 0.6667, 0.1677, 0.5562], ["Si", 0.8339, 0.501, 0.5569], ["Si", 0.0002, 0.8331, 0.5564], ["Si", 0.0008, 0.3341, 0.5563], ["C", 0.1667, 0.5, 0.5424], ["C", 0.3333, 0.8333, 0.5424], ["C", 0.1667, 1.0, 0.5424], ["C", 0.3333, 0.3333, 0.5424], ["C", 0.5, 0.6667, 0.5424], ["C", 0.5, 0.1667, 0.5424], ["C", 0.6667, 0.5, 0.5424], ["C", 0.8333, 0.8333, 0.5424], ["C", 0.6667, 1.0, 0.5424], ["C", 0.8333, 0.3333, 0.5424], ["C", 0.0, 0.6667, 0.5424], ["C", 0.0, 0.1667, 0.5424], ["Si", 0.1667, 0.5, 0.5001], ["Si", 0.3333, 0.8333, 0.5001], ["Si", 0.1667, 1.0, 0.5001], ["Si", 0.3333, 0.3333, 0.5001], ["Si", 0.5, 0.6667, 0.5001], ["Si", 0.5, 0.1667, 0.5001], ["Si", 0.6667, 0.5, 0.5001], ["Si", 0.8333, 0.8333, 0.5001], ["Si", 0.6667, 1.0, 0.5001], ["Si", 0.8333, 0.3333, 0.5001], ["Si", 0.0, 0.6667, 0.5001], ["Si", 0.0, 0.1667, 0.5001], ["C", 0.1667, 0.6667, 0.486], ["C", 0.3333, 0.0, 0.486], ["C", 0.1667, 0.1667, 0.486], ["C", 0.3333, 0.5, 0.486], ["C", 0.5, 0.8333, 0.486], ["C", 0.5, 0.3333, 0.486], ["C", 0.6667, 0.6667, 0.486], ["C", 0.8333, 0.0, 0.486], ["C", 0.6667, 0.1667, 0.486], ["C", 0.8333, 0.5, 0.486], ["C", 0.0, 0.8333, 0.486], ["C", 0.0, 0.3333, 0.486], ["Si", 0.1667, 0.6667, 0.4438], ["Si", 0.3333, 0.0, 0.4438], ["Si", 0.1667, 0.1667, 0.4438], ["Si", 0.3333, 0.5, 0.4438], ["Si", 0.5, 0.8333, 0.4438], ["Si", 0.5, 0.3333, 0.4438], ["Si", 0.6667, 0.6667, 0.4438], ["Si", 0.8333, 0.0, 0.4438], ["Si", 0.6667, 0.1667, 0.4438], ["Si", 0.8333, 0.5, 0.4438], ["Si", 0.0, 0.8333, 0.4438], ["Si", 0.0, 0.3333, 0.4438], ["C", 1.0, 0.5, 0.4298], ["C", 0.1667, 0.8333, 0.4298], ["C", 0.0, 0.0, 0.4298], ["C", 0.1667, 0.3333, 0.4298], ["C", 0.3333, 0.6667, 0.4298], ["C", 0.3333, 0.1667, 0.4298], ["C", 0.5, 0.5, 0.4298], ["C", 0.6667, 0.8333, 0.4298], ["C", 0.5, 1.0, 0.4298], ["C", 0.6667, 0.3333, 0.4298], ["C", 0.8333, 0.6667, 0.4298], ["C", 0.8333, 0.1667, 0.4298], ["Si", 1.0, 0.5, 0.3875], ["Si", 0.1667, 0.8333, 0.3875], ["Si", 0.0, 0.0, 0.3875], ["Si", 0.1667, 0.3333, 0.3875], ["Si", 0.3333, 0.6667, 0.3875], ["Si", 0.3333, 0.1667, 0.3875], ["Si", 0.5, 0.5, 0.3875], ["Si", 0.6667, 0.8333, 0.3875], ["Si", 0.5, 1.0, 0.3875], ["Si", 0.6667, 0.3333, 0.3875], ["Si", 0.8333, 0.6667, 0.3875], ["Si", 0.8333, 0.1667, 0.3875], ["C", 0.1667, 0.6667, 0.3734], ["C", 0.3333, 0.0, 0.3734], ["C", 0.1667, 0.1667, 0.3734], ["C", 0.3333, 0.5, 0.3734], ["C", 0.5, 0.8333, 0.3734], ["C", 0.5, 0.3333, 0.3734], ["C", 0.6667, 0.6667, 0.3734], ["C", 0.8333, 0.0, 0.3734], ["C", 0.6667, 0.1667, 0.3734], ["C", 0.8333, 0.5, 0.3734], ["C", 0.0, 0.8333, 0.3734], ["C", 0.0, 0.3333, 0.3734], ["H", 0.1667, 0.6667, 0.3495], ["H", 0.3333, 0.0, 0.3495], ["H", 0.1667, 0.1667, 0.3495], ["H", 0.3333, 0.5, 0.3495], ["H", 0.5, 0.8333, 0.3495], ["H", 0.5, 0.3333, 0.3495], ["H", 0.6667, 0.6667, 0.3495], ["H", 0.8333, 0.0, 0.3495], ["H", 0.6667, 0.1667, 0.3495], ["H", 0.8333, 0.5, 0.3495], ["H", 0.0, 0.8333, 0.3495], ["H", 0.0, 0.3333, 0.3495], ["Si", 0.9969, 0.501, 0.0005], ["Si", 0.1616, 0.8302, 0.9996], ["Si", 0.0042, 0.0023, 0.9996], ["Si", 0.1689, 0.3348, 0.9999], ["Si", 0.328, 0.6643, 0.9999], ["Si", 0.3315, 0.1652, 0.0002], ["Si", 0.497, 0.5037, 0.999], ["Si", 0.6671, 0.8366, 0.9993], ["Si", 0.5031, 0.0045, 0.9979], ["Si", 0.6671, 0.3395, 0.999], ["Si", 0.8296, 0.6715, 0.0003], ["Si", 0.8356, 0.1679, 0.9997], ["C", 0.164, 0.6666, 0.0142], ["C", 0.333, 0.9981, 0.0128], ["C", 0.1677, 0.1685, 0.0144], ["C", 0.3322, 0.5014, 0.0145], ["C", 0.4986, 0.8353, 0.0124], ["C", 0.4984, 0.3356, 0.013], ["C", 0.6628, 0.6689, 0.0139], ["C", 0.8345, 0.0011, 0.0136], ["C", 0.6678, 0.1699, 0.0129], ["C", 0.832, 0.5038, 0.0141], ["C", 0.9997, 0.8348, 0.0143], ["C", 0.0005, 0.3347, 0.0135], ["Si", 0.1661, 0.6667, 0.0563], ["Si", 0.3334, 0.9994, 0.0557], ["Si", 0.1669, 0.167, 0.0563], ["Si", 0.3333, 0.5001, 0.0563], ["Si", 0.4998, 0.8339, 0.0556], ["Si", 0.4998, 0.334, 0.0557], ["Si", 0.6657, 0.667, 0.0561], ["Si", 0.8335, 1.0, 0.056], ["Si", 0.6666, 0.167, 0.0557], ["Si", 0.833, 0.5006, 0.0562], ["Si", 0.0001, 0.8336, 0.0562], ["Si", 0.0001, 0.3335, 0.0561], ["C", 0.1667, 0.5, 0.0702], ["C", 0.3333, 0.8333, 0.0702], ["C", 0.1667, 1.0, 0.0702], ["C", 0.3333, 0.3333, 0.0702], ["C", 0.5, 0.6667, 0.0702], ["C", 0.5, 0.1667, 0.0702], ["C", 0.6667, 0.5, 0.0702], ["C", 0.8333, 0.8333, 0.0702], ["C", 0.6667, 1.0, 0.0702], ["C", 0.8333, 0.3333, 0.0702], ["C", 0.0, 0.6667, 0.0702], ["C", 0.0, 0.1667, 0.0702], ["Si", 0.1667, 0.5, 0.1126], ["Si", 0.3333, 0.8333, 0.1126], ["Si", 0.1667, 1.0, 0.1126], ["Si", 0.3333, 0.3333, 0.1126], ["Si", 0.5, 0.6667, 0.1126], ["Si", 0.5, 0.1667, 0.1126], ["Si", 0.6667, 0.5, 0.1126], ["Si", 0.8333, 0.8333, 0.1126], ["Si", 0.6667, 1.0, 0.1126], ["Si", 0.8333, 0.3333, 0.1126], ["Si", 0.0, 0.6667, 0.1126], ["Si", 0.0, 0.1667, 0.1126], ["C", 0.1667, 0.6667, 0.1267], ["C", 0.3333, 0.0, 0.1267], ["C", 0.1667, 0.1667, 0.1267], ["C", 0.3333, 0.5, 0.1267], ["C", 0.5, 0.8333, 0.1267], ["C", 0.5, 0.3333, 0.1267], ["C", 0.6667, 0.6667, 0.1267], ["C", 0.8333, 0.0, 0.1267], ["C", 0.6667, 0.1667, 0.1267], ["C", 0.8333, 0.5, 0.1267], ["C", 0.0, 0.8333, 0.1267], ["C", 0.0, 0.3333, 0.1267], ["Si", 0.1667, 0.6667, 0.1689], ["Si", 0.3333, 0.0, 0.1689], ["Si", 0.1667, 0.1667, 0.1689], ["Si", 0.3333, 0.5, 0.1689], ["Si", 0.5, 0.8333, 0.1689], ["Si", 0.5, 0.3333, 0.1689], ["Si", 0.6667, 0.6667, 0.1689], ["Si", 0.8333, 0.0, 0.1689], ["Si", 0.6667, 0.1667, 0.1689], ["Si", 0.8333, 0.5, 0.1689], ["Si", 0.0, 0.8333, 0.1689], ["Si", 0.0, 0.3333, 0.1689], ["C", 1.0, 0.5, 0.1828], ["C", 0.1667, 0.8333, 0.1828], ["C", 0.0, 0.0, 0.1828], ["C", 0.1667, 0.3333, 0.1828], ["C", 0.3333, 0.6667, 0.1828], ["C", 0.3333, 0.1667, 0.1828], ["C", 0.5, 0.5, 0.1828], ["C", 0.6667, 0.8333, 0.1828], ["C", 0.5, 1.0, 0.1828], ["C", 0.6667, 0.3333, 0.1828], ["C", 0.8333, 0.6667, 0.1828], ["C", 0.8333, 0.1667, 0.1828], ["Si", 1.0, 0.5, 0.2252], ["Si", 0.1667, 0.8333, 0.2252], ["Si", 0.0, 0.0, 0.2252], ["Si", 0.1667, 0.3333, 0.2252], ["Si", 0.3333, 0.6667, 0.2252], ["Si", 0.3333, 0.1667, 0.2252], ["Si", 0.5, 0.5, 0.2252], ["Si", 0.6667, 0.8333, 0.2252], ["Si", 0.5, 1.0, 0.2252], ["Si", 0.6667, 0.3333, 0.2252], ["Si", 0.8333, 0.6667, 0.2252], ["Si", 0.8333, 0.1667, 0.2252], ["C", 0.1667, 0.6667, 0.2393], ["C", 0.3333, 0.0, 0.2393], ["C", 0.1667, 0.1667, 0.2393], ["C", 0.3333, 0.5, 0.2393], ["C", 0.5, 0.8333, 0.2393], ["C", 0.5, 0.3333, 0.2393], ["C", 0.6667, 0.6667, 0.2393], ["C", 0.8333, 0.0, 0.2393], ["C", 0.6667, 0.1667, 0.2393], ["C", 0.8333, 0.5, 0.2393], ["C", 0.0, 0.8333, 0.2393], ["C", 0.0, 0.3333, 0.2393], ["H", 0.1667, 0.6667, 0.2632], ["H", 0.3333, 0.0, 0.2632], ["H", 0.1667, 0.1667, 0.2632], ["H", 0.3333, 0.5, 0.2632], ["H", 0.5, 0.8333, 0.2632], ["H", 0.5, 0.3333, 0.2632], ["H", 0.6667, 0.6667, 0.2632], ["H", 0.8333, 0.0, 0.2632], ["H", 0.6667, 0.1667, 0.2632], ["H", 0.8333, 0.5, 0.2632], ["H", 0.0, 0.8333, 0.2632], ["H", 0.0, 0.3333, 0.2632], ["O", 0.1617, 0.3231, 0.6493], ["O", 0.8074, 0.368, 0.7002], ["O", 0.5297, 0.6351, 0.8402], ["Y", 0.126, 0.4613, 0.9308], ["Y", 0.5197, 0.3592, 0.6901], ["Y", 0.9222, 0.5962, 0.6791], ["Y", 0.3231, 0.9838, 0.9344], ["O", 0.0155, 0.9992, 0.8279], ["O", 0.9055, 0.439, 0.9062], ["O", 0.1727, 0.3228, 0.9027], ["O", 0.4902, 0.5228, 0.9011], ["O", 0.338, 0.8509, 0.7164], ["O", 0.9535, 0.5483, 0.8436], ["O", 0.2953, 0.2393, 0.8462], ["O", 0.8544, 0.8926, 0.6982], ["O", 0.2739, 0.6586, 0.825], ["Y", 0.209, 0.2757, 0.7405], ["Ta", 0.0228, 0.88, 0.8632], ["O", 0.9943, 0.5036, 0.9636], ["O", 0.3156, 0.6515, 0.9635], ["O", 0.4167, 0.5793, 0.7829], ["Y", 0.0452, 0.4581, 0.8081], ["O", 0.8241, 0.6824, 0.9642], ["Y", 0.2247, 0.052, 0.8032], ["O", 0.8123, 0.1204, 0.9029], ["Ta", 0.6328, 0.3083, 0.7761], ["Y", 0.2853, 0.505, 0.679], ["O", 0.3799, 0.8521, 0.7788], ["Y", 0.2788, 0.9765, 0.6846], ["O", 0.6224, 0.4424, 0.8539], ["Y", 0.585, 0.6225, 0.7474], ["O", 0.6702, 0.8105, 0.8934], ["O", 0.3255, 0.1532, 0.9635], ["O", 0.2857, 0.6512, 0.9051], ["Y", 0.8332, 0.0052, 0.7932], ["O", 0.1773, 0.0846, 0.7152], ["Y", 0.9857, 0.8991, 0.7364], ["O", 0.5602, 0.7448, 0.707], ["O", 0.4478, 0.9601, 0.8813], ["Y", 0.5538, 0.9528, 0.7328], ["O", 0.7584, 0.0993, 0.7041], ["O", 0.0022, 0.0008, 0.8895], ["Ta", 0.804, 0.4539, 0.8719], ["O", 0.7827, 0.5932, 0.897], ["Y", 0.18, 0.7275, 0.7498], ["Y", 0.8605, 0.6612, 0.8002], ["Ta", 0.6336, 0.6302, 0.8737], ["O", 0.6718, 0.8405, 0.6472], ["O", 0.0961, 0.4928, 0.7607], ["Y", 0.7153, 0.2215, 0.9329], ["O", 0.623, 0.9175, 0.8235], ["O", 0.6741, 0.348, 0.9627], ["O", 0.5305, 0.0295, 0.6499], ["O", 0.9634, 0.1184, 0.7553], ["Y", 0.4889, 0.6889, 0.9332], ["O", 0.0105, 0.5033, 0.6496], ["O", 0.967, 0.2454, 0.8256], ["O", 0.6728, 0.3393, 0.6505], ["O", 0.8409, 0.7352, 0.8474], ["Y", 0.661, 0.0043, 0.8692], ["O", 0.267, 0.2541, 0.785], ["Y", 0.4372, 0.4196, 0.8146], ["O", 0.8384, 0.1638, 0.9625], ["Y", 0.8583, 0.99, 0.933], ["Y", 0.254, 0.7542, 0.8681], ["O", 0.4886, 0.2076, 0.8066], ["O", 0.151, 0.8197, 0.9623], ["O", 0.3505, 0.1774, 0.6532], ["O", 0.7007, 0.5873, 0.7034], ["Ta", 0.6944, 0.7404, 0.6797], ["O", 0.8148, 0.6788, 0.6493], ["O", 0.487, 0.5105, 0.9621], ["O", 0.0116, 0.0048, 0.6477], ["Ta", 0.4607, 0.7617, 0.8009], ["Y", 0.3453, 0.3219, 0.9317], ["O", 0.1471, 0.8197, 0.6508], ["O", 0.3375, 0.6765, 0.6493], ["O", 0.0132, 0.0062, 0.9635], ["O", 0.089, 0.8366, 0.7787], ["O", 0.087, 0.3323, 0.7073], ["Y", 0.9518, 0.6496, 0.935], ["O", 0.1791, 0.3388, 0.9633], ["O", 0.6107, 0.8423, 0.7678], ["O", 0.5113, 0.0183, 0.9599], ["Y", 0.0884, 0.2089, 0.8618], ["O", 0.6682, 0.8435, 0.9619], ["O", 0.5512, 0.3279, 0.7421], ["Y", 0.9063, 0.3012, 0.7365], ["O", 0.8415, 0.4423, 0.7851], ["O", 0.2147, 0.9375, 0.8464], ["Ta", 0.6866, 0.187, 0.6761], ["O", 0.0395, 0.7459, 0.7158], ["O", 0.8312, 0.1744, 0.6481], ["Y", 0.978, 0.1318, 0.6782], ["O", 0.6846, 0.1668, 0.7628], ["O", 0.6362, 0.5034, 0.7877], ["O", 0.8172, 0.7953, 0.7719], ["O", 0.5032, 0.5186, 0.6533], ["O", 0.41, 0.1816, 0.9076], ["O", 0.5195, 0.1398, 0.6994], ["Y", 0.45, 0.1723, 0.8621], ["O", 0.6896, 0.2468, 0.8701], ["O", 0.3948, 0.4426, 0.7152], ["O", 0.0894, 0.7939, 0.8942]]}, "structure_after_r2scan": {"lattice_angstrom": [[9.228, 5.328, 0.0], [-9.228, 5.328, 0.0], [0.0, 0.0, 44.731]], "sites_fractional": [["Si", 0.0059, 0.4993, 0.6142], ["Si", 0.1624, 0.8275, 0.6134], ["Si", 0.0033, 0.9978, 0.6118], ["Si", 0.1645, 0.3268, 0.6126], ["Si", 0.3331, 0.6661, 0.6138], ["Si", 0.3328, 0.1648, 0.6151], ["Si", 0.4998, 0.5027, 0.6143], ["Si", 0.6669, 0.835, 0.611], ["Si", 0.5005, 0.0001, 0.6127], ["Si", 0.6671, 0.3341, 0.6132], ["Si", 0.8304, 0.669, 0.6126], ["Si", 0.8321, 0.1668, 0.6112], ["C", 0.1674, 0.6651, 0.5988], ["C", 0.3319, 0.9982, 0.6], ["C", 0.1694, 0.165, 0.5984], ["C", 0.3323, 0.4977, 0.5996], ["C", 0.4995, 0.8336, 0.5989], ["C", 0.5, 0.3344, 0.6007], ["C", 0.6643, 0.6663, 0.5984], ["C", 0.8348, 0.001, 0.5984], ["C", 0.6658, 0.1679, 0.5984], ["C", 0.8355, 0.5011, 0.6006], ["C", 0.9984, 0.83, 0.5982], ["C", 0.0001, 0.332, 0.5987], ["Si", 0.1667, 0.6662, 0.5568], ["Si", 0.3327, 0.9996, 0.5571], ["Si", 0.1678, 0.1665, 0.5565], ["Si", 0.3332, 0.4994, 0.557], ["Si", 0.4992, 0.8332, 0.5565], ["Si", 0.4995, 0.3335, 0.5572], ["Si", 0.6658, 0.6661, 0.5563], ["Si", 0.8338, 0.0003, 0.5562], ["Si", 0.6663, 0.167, 0.5562], ["Si", 0.8342, 0.5004, 0.5571], ["Si", 0.9997, 0.8324, 0.5564], ["Si", 0.0003, 0.3334, 0.5565], ["C", 0.1667, 0.5, 0.5424], ["C", 0.3333, 0.8333, 0.5424], ["C", 0.1667, 1.0, 0.5424], ["C", 0.3333, 0.3333, 0.5424], ["C", 0.5, 0.6667, 0.5424], ["C", 0.5, 0.1667, 0.5424], ["C", 0.6667, 0.5, 0.5424], ["C", 0.8333, 0.8333, 0.5424], ["C", 0.6667, 1.0, 0.5424], ["C", 0.8333, 0.3333, 0.5424], ["C", 0.0, 0.6667, 0.5424], ["C", 0.0, 0.1667, 0.5424], ["Si", 0.1667, 0.5, 0.5001], ["Si", 0.3333, 0.8333, 0.5001], ["Si", 0.1667, 1.0, 0.5001], ["Si", 0.3333, 0.3333, 0.5001], ["Si", 0.5, 0.6667, 0.5001], ["Si", 0.5, 0.1667, 0.5001], ["Si", 0.6667, 0.5, 0.5001], ["Si", 0.8333, 0.8333, 0.5001], ["Si", 0.6667, 1.0, 0.5001], ["Si", 0.8333, 0.3333, 0.5001], ["Si", 0.0, 0.6667, 0.5001], ["Si", 0.0, 0.1667, 0.5001], ["C", 0.1667, 0.6667, 0.486], ["C", 0.3333, 0.0, 0.486], ["C", 0.1667, 0.1667, 0.486], ["C", 0.3333, 0.5, 0.486], ["C", 0.5, 0.8333, 0.486], ["C", 0.5, 0.3333, 0.486], ["C", 0.6667, 0.6667, 0.486], ["C", 0.8333, 0.0, 0.486], ["C", 0.6667, 0.1667, 0.486], ["C", 0.8333, 0.5, 0.486], ["C", 0.0, 0.8333, 0.486], ["C", 0.0, 0.3333, 0.486], ["Si", 0.1667, 0.6667, 0.4438], ["Si", 0.3333, 0.0, 0.4438], ["Si", 0.1667, 0.1667, 0.4438], ["Si", 0.3333, 0.5, 0.4438], ["Si", 0.5, 0.8333, 0.4438], ["Si", 0.5, 0.3333, 0.4438], ["Si", 0.6667, 0.6667, 0.4438], ["Si", 0.8333, 0.0, 0.4438], ["Si", 0.6667, 0.1667, 0.4438], ["Si", 0.8333, 0.5, 0.4438], ["Si", 0.0, 0.8333, 0.4438], ["Si", 0.0, 0.3333, 0.4438], ["C", 1.0, 0.5, 0.4298], ["C", 0.1667, 0.8333, 0.4298], ["C", 0.0, 0.0, 0.4298], ["C", 0.1667, 0.3333, 0.4298], ["C", 0.3333, 0.6667, 0.4298], ["C", 0.3333, 0.1667, 0.4298], ["C", 0.5, 0.5, 0.4298], ["C", 0.6667, 0.8333, 0.4298], ["C", 0.5, 1.0, 0.4298], ["C", 0.6667, 0.3333, 0.4298], ["C", 0.8333, 0.6667, 0.4298], ["C", 0.8333, 0.1667, 0.4298], ["Si", 1.0, 0.5, 0.3875], ["Si", 0.1667, 0.8333, 0.3875], ["Si", 0.0, 0.0, 0.3875], ["Si", 0.1667, 0.3333, 0.3875], ["Si", 0.3333, 0.6667, 0.3875], ["Si", 0.3333, 0.1667, 0.3875], ["Si", 0.5, 0.5, 0.3875], ["Si", 0.6667, 0.8333, 0.3875], ["Si", 0.5, 1.0, 0.3875], ["Si", 0.6667, 0.3333, 0.3875], ["Si", 0.8333, 0.6667, 0.3875], ["Si", 0.8333, 0.1667, 0.3875], ["C", 0.1667, 0.6667, 0.3734], ["C", 0.3333, 0.0, 0.3734], ["C", 0.1667, 0.1667, 0.3734], ["C", 0.3333, 0.5, 0.3734], ["C", 0.5, 0.8333, 0.3734], ["C", 0.5, 0.3333, 0.3734], ["C", 0.6667, 0.6667, 0.3734], ["C", 0.8333, 0.0, 0.3734], ["C", 0.6667, 0.1667, 0.3734], ["C", 0.8333, 0.5, 0.3734], ["C", 0.0, 0.8333, 0.3734], ["C", 0.0, 0.3333, 0.3734], ["H", 0.1667, 0.6667, 0.3495], ["H", 0.3333, 0.0, 0.3495], ["H", 0.1667, 0.1667, 0.3495], ["H", 0.3333, 0.5, 0.3495], ["H", 0.5, 0.8333, 0.3495], ["H", 0.5, 0.3333, 0.3495], ["H", 0.6667, 0.6667, 0.3495], ["H", 0.8333, 0.0, 0.3495], ["H", 0.6667, 0.1667, 0.3495], ["H", 0.8333, 0.5, 0.3495], ["H", 0.0, 0.8333, 0.3495], ["H", 0.0, 0.3333, 0.3495], ["Si", 0.0008, 0.4992, 0.0004], ["Si", 0.1563, 0.8247, 0.9998], ["Si", 0.005, 0.0034, 0.9997], ["Si", 0.1704, 0.3352, 0.0003], ["Si", 0.3314, 0.6699, 0.0004], ["Si", 0.3324, 0.1613, 0.0006], ["Si", 0.4953, 0.4984, 0.9988], ["Si", 0.663, 0.8322, 0.9992], ["Si", 0.5028, 0.0018, 0.9995], ["Si", 0.6704, 0.3386, 0.998], ["Si", 0.8299, 0.6734, 0.9996], ["Si", 0.8375, 0.1671, 0.9993], ["C", 0.1641, 0.665, 0.0146], ["C", 0.3309, 0.9937, 0.0132], ["C", 0.1696, 0.1686, 0.0143], ["C", 0.3333, 0.5027, 0.0141], ["C", 0.5007, 0.836, 0.0139], ["C", 0.5003, 0.3328, 0.0125], ["C", 0.6616, 0.6656, 0.0134], ["C", 0.8332, 0.9988, 0.0129], ["C", 0.6695, 0.1697, 0.0126], ["C", 0.8344, 0.5047, 0.0129], ["C", 0.9981, 0.8348, 0.0144], ["C", 0.0013, 0.3327, 0.0137], ["Si", 0.166, 0.6663, 0.0564], ["Si", 0.3326, 0.998, 0.056], ["Si", 0.1672, 0.167, 0.0563], ["Si", 0.3334, 0.5005, 0.0562], ["Si", 0.5004, 0.834, 0.0561], ["Si", 0.5003, 0.3336, 0.0556], ["Si", 0.6654, 0.6663, 0.0559], ["Si", 0.833, 0.9995, 0.0558], ["Si", 0.6672, 0.1673, 0.0557], ["Si", 0.8334, 0.501, 0.0557], ["Si", 0.9996, 0.8335, 0.0563], ["Si", 0.0002, 0.3331, 0.0562], ["C", 0.1667, 0.5, 0.0702], ["C", 0.3333, 0.8333, 0.0702], ["C", 0.1667, 1.0, 0.0702], ["C", 0.3333, 0.3333, 0.0702], ["C", 0.5, 0.6667, 0.0702], ["C", 0.5, 0.1667, 0.0702], ["C", 0.6667, 0.5, 0.0702], ["C", 0.8333, 0.8333, 0.0702], ["C", 0.6667, 1.0, 0.0702], ["C", 0.8333, 0.3333, 0.0702], ["C", 0.0, 0.6667, 0.0702], ["C", 0.0, 0.1667, 0.0702], ["Si", 0.1667, 0.5, 0.1126], ["Si", 0.3333, 0.8333, 0.1126], ["Si", 0.1667, 1.0, 0.1126], ["Si", 0.3333, 0.3333, 0.1126], ["Si", 0.5, 0.6667, 0.1126], ["Si", 0.5, 0.1667, 0.1126], ["Si", 0.6667, 0.5, 0.1126], ["Si", 0.8333, 0.8333, 0.1126], ["Si", 0.6667, 1.0, 0.1126], ["Si", 0.8333, 0.3333, 0.1126], ["Si", 0.0, 0.6667, 0.1126], ["Si", 0.0, 0.1667, 0.1126], ["C", 0.1667, 0.6667, 0.1267], ["C", 0.3333, 0.0, 0.1267], ["C", 0.1667, 0.1667, 0.1267], ["C", 0.3333, 0.5, 0.1267], ["C", 0.5, 0.8333, 0.1267], ["C", 0.5, 0.3333, 0.1267], ["C", 0.6667, 0.6667, 0.1267], ["C", 0.8333, 0.0, 0.1267], ["C", 0.6667, 0.1667, 0.1267], ["C", 0.8333, 0.5, 0.1267], ["C", 0.0, 0.8333, 0.1267], ["C", 0.0, 0.3333, 0.1267], ["Si", 0.1667, 0.6667, 0.1689], ["Si", 0.3333, 0.0, 0.1689], ["Si", 0.1667, 0.1667, 0.1689], ["Si", 0.3333, 0.5, 0.1689], ["Si", 0.5, 0.8333, 0.1689], ["Si", 0.5, 0.3333, 0.1689], ["Si", 0.6667, 0.6667, 0.1689], ["Si", 0.8333, 0.0, 0.1689], ["Si", 0.6667, 0.1667, 0.1689], ["Si", 0.8333, 0.5, 0.1689], ["Si", 0.0, 0.8333, 0.1689], ["Si", 0.0, 0.3333, 0.1689], ["C", 1.0, 0.5, 0.1828], ["C", 0.1667, 0.8333, 0.1828], ["C", 0.0, 0.0, 0.1828], ["C", 0.1667, 0.3333, 0.1828], ["C", 0.3333, 0.6667, 0.1828], ["C", 0.3333, 0.1667, 0.1828], ["C", 0.5, 0.5, 0.1828], ["C", 0.6667, 0.8333, 0.1828], ["C", 0.5, 1.0, 0.1828], ["C", 0.6667, 0.3333, 0.1828], ["C", 0.8333, 0.6667, 0.1828], ["C", 0.8333, 0.1667, 0.1828], ["Si", 1.0, 0.5, 0.2252], ["Si", 0.1667, 0.8333, 0.2252], ["Si", 0.0, 0.0, 0.2252], ["Si", 0.1667, 0.3333, 0.2252], ["Si", 0.3333, 0.6667, 0.2252], ["Si", 0.3333, 0.1667, 0.2252], ["Si", 0.5, 0.5, 0.2252], ["Si", 0.6667, 0.8333, 0.2252], ["Si", 0.5, 1.0, 0.2252], ["Si", 0.6667, 0.3333, 0.2252], ["Si", 0.8333, 0.6667, 0.2252], ["Si", 0.8333, 0.1667, 0.2252], ["C", 0.1667, 0.6667, 0.2393], ["C", 0.3333, 0.0, 0.2393], ["C", 0.1667, 0.1667, 0.2393], ["C", 0.3333, 0.5, 0.2393], ["C", 0.5, 0.8333, 0.2393], ["C", 0.5, 0.3333, 0.2393], ["C", 0.6667, 0.6667, 0.2393], ["C", 0.8333, 0.0, 0.2393], ["C", 0.6667, 0.1667, 0.2393], ["C", 0.8333, 0.5, 0.2393], ["C", 0.0, 0.8333, 0.2393], ["C", 0.0, 0.3333, 0.2393], ["H", 0.1667, 0.6667, 0.2632], ["H", 0.3333, 0.0, 0.2632], ["H", 0.1667, 0.1667, 0.2632], ["H", 0.3333, 0.5, 0.2632], ["H", 0.5, 0.8333, 0.2632], ["H", 0.5, 0.3333, 0.2632], ["H", 0.6667, 0.6667, 0.2632], ["H", 0.8333, 0.0, 0.2632], ["H", 0.6667, 0.1667, 0.2632], ["H", 0.8333, 0.5, 0.2632], ["H", 0.0, 0.8333, 0.2632], ["H", 0.0, 0.3333, 0.2632], ["O", 0.1534, 0.3111, 0.6493], ["O", 0.7928, 0.3372, 0.7019], ["O", 0.5008, 0.5847, 0.8394], ["Y", 0.0677, 0.3846, 0.9289], ["Y", 0.4844, 0.3361, 0.6866], ["Y", 0.8868, 0.5533, 0.6792], ["Y", 0.3139, 0.9534, 0.9372], ["O", 0.9862, 0.9416, 0.8274], ["O", 0.8709, 0.3896, 0.9061], ["O", 0.1304, 0.2513, 0.9036], ["O", 0.4534, 0.4782, 0.9005], ["O", 0.3175, 0.8218, 0.717], ["O", 0.9068, 0.4782, 0.8414], ["O", 0.2635, 0.1852, 0.8451], ["O", 0.836, 0.8588, 0.6976], ["O", 0.2438, 0.5994, 0.8271], ["Y", 0.1831, 0.2423, 0.7402], ["Ta", 0.9953, 0.8212, 0.8623], ["O", 0.0022, 0.4945, 0.9635], ["O", 0.3323, 0.683, 0.9643], ["O", 0.3913, 0.5292, 0.7825], ["Y", 0.0195, 0.4033, 0.8087], ["O", 0.8255, 0.6906, 0.963], ["Y", 0.1988, 0.0061, 0.8028], ["O", 0.7898, 0.0737, 0.9045], ["Ta", 0.6003, 0.2686, 0.7739], ["Y", 0.2336, 0.4839, 0.6794], ["O", 0.3472, 0.7938, 0.7809], ["Y", 0.2706, 0.96, 0.6838], ["O", 0.583, 0.3858, 0.8549], ["Y", 0.5609, 0.5748, 0.7465], ["O", 0.6418, 0.762, 0.8925], ["O", 0.3283, 0.1406, 0.9642], ["O", 0.2419, 0.5789, 0.9066], ["Y", 0.805, 0.949, 0.7938], ["O", 0.1561, 0.0489, 0.7165], ["Y", 0.9638, 0.8555, 0.7349], ["O", 0.5447, 0.716, 0.7081], ["O", 0.4201, 0.9045, 0.8866], ["Y", 0.5338, 0.9054, 0.7327], ["O", 0.726, 0.0618, 0.7035], ["O", 0.9715, 0.938, 0.8893], ["Ta", 0.7652, 0.4013, 0.8717], ["O", 0.7421, 0.5373, 0.8976], ["Y", 0.1569, 0.6843, 0.7496], ["Y", 0.8397, 0.6123, 0.7986], ["Ta", 0.6001, 0.5798, 0.8739], ["O", 0.6703, 0.8334, 0.648], ["O", 0.0759, 0.4487, 0.7619], ["Y", 0.6936, 0.1837, 0.9338], ["O", 0.5898, 0.8666, 0.8255], ["O", 0.6871, 0.3472, 0.9612], ["O", 0.516, 0.0159, 0.6496], ["O", 0.9278, 0.0786, 0.7569], ["Y", 0.4639, 0.6557, 0.9337], ["O", 0.0149, 0.4958, 0.651], ["O", 0.934, 0.1877, 0.8266], ["O", 0.6699, 0.3312, 0.6513], ["O", 0.8127, 0.6754, 0.8469], ["Y", 0.635, 0.9605, 0.8709], ["O", 0.2319, 0.206, 0.785], ["Y", 0.4083, 0.3683, 0.8142], ["O", 0.847, 0.1672, 0.9618], ["Y", 0.8478, 0.9465, 0.9336], ["Y", 0.2301, 0.699, 0.8708], ["O", 0.4597, 0.1658, 0.805], ["O", 0.1336, 0.8047, 0.9629], ["O", 0.3406, 0.1663, 0.6522], ["O", 0.6761, 0.5538, 0.7025], ["Ta", 0.6701, 0.7091, 0.6784], ["O", 0.8102, 0.6675, 0.6496], ["O", 0.4791, 0.4932, 0.9618], ["O", 0.0103, 0.9959, 0.6475], ["Ta", 0.433, 0.7073, 0.8022], ["Y", 0.3196, 0.2873, 0.9319], ["O", 0.1501, 0.8158, 0.6496], ["O", 0.3346, 0.6604, 0.6498], ["O", 0.0161, 0.0129, 0.9635], ["O", 0.0669, 0.7926, 0.7781], ["O", 0.0505, 0.2899, 0.708], ["Y", 0.916, 0.6005, 0.9358], ["O", 0.1803, 0.3381, 0.9634], ["O", 0.5857, 0.7957, 0.7697], ["O", 0.5106, 0.0124, 0.9616], ["Y", 0.0564, 0.1474, 0.8617], ["O", 0.654, 0.8286, 0.9617], ["O", 0.5174, 0.3089, 0.7422], ["Y", 0.8752, 0.2598, 0.7387], ["O", 0.8133, 0.3901, 0.7811], ["O", 0.1918, 0.8872, 0.8467], ["Ta", 0.6667, 0.1653, 0.6768], ["O", 0.008, 0.693, 0.7167], ["O", 0.8198, 0.1644, 0.6486], ["Y", 0.9454, 0.0948, 0.6782], ["O", 0.6396, 0.1218, 0.7597], ["O", 0.6151, 0.4611, 0.7895], ["O", 0.7939, 0.746, 0.7701], ["O", 0.5091, 0.516, 0.6523], ["O", 0.3637, 0.1318, 0.9067], ["O", 0.4994, 0.1298, 0.6983], ["Y", 0.4137, 0.1174, 0.8628], ["O", 0.6519, 0.1934, 0.8729], ["O", 0.3585, 0.415, 0.7129], ["O", 0.0465, 0.7197, 0.8919]]}, "definitions": "The barrier for holes is the channel's valence edge less the insulator's, and that for electrons is the insulator's conduction edge less the channel's. By our own rule, the glass's valence edge passes over one filled level for every 20 anions, which in oxides usually puts it 0.2 to 0.7 eV under the highest, and with nitrogen can put it further. Its conduction edge passes over up to as many empty levels that are spread over fewer than ten atoms.", "run_times": ["r²SCAN and HSE06 on the channel's crystal (8 atoms): 8 s on 16 vCPUs (Intel Xeon).", "melt, quench and vibrations of the glass with PET-MAD, 6 runs (97 atoms): 1,615 to 3,636 s each on 4 vCPUs (AMD EPYC).", "r²SCAN relaxation of the glass in the DFT code, 6 runs (97 atoms): 122 to 611 s each on 16 vCPUs (AMD EPYC, Intel Xeon).", "levels of the glass in the DFT code, once with HSE06 and twice with dielectric-dependent PBE0, 6 runs (97 atoms): 213 to 469 s each on 16 vCPUs (AMD EPYC, Intel Xeon).", "melt and quench of the insulator on the channel with PET-MAD, 10 runs (272 atoms): 866 to 3,555 s each on 16 vCPUs (AMD EPYC).", "r²SCAN relaxation of the stack in the DFT code, 10 runs (368 atoms): 270 to 540 s each on 16 vCPUs (Intel Xeon)."]}